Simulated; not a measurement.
{"formula": "HfRu2Zn", "space_group": "P4/mmm", "property": "optical response and colour of a metal", "method": {"name": "r²SCAN", "program": "dft", "known_error": "In our tests on 21 metals, its reflectance near 633 nm missed the measured one by 4 percentage points in the median, but by 19 to 28 in copper, TiN and AuAl₂, and in an earlier test by 38 in VN."}, "notes": ["The spectrum is that of independent particles, without local fields or spin–orbit coupling. The free electrons' damping isn't calculated, but taken as 0.1 eV. The transitions between bands are smeared by 0.1 eV, and their lifetimes, which would smooth peaks and dips, are left out.", "A reflectance is a flat surface's at normal incidence, and the colour is that of its mirror reflection in daylight. They and ε are means over polarisations. The film is free-standing and has that mean ε, and the sunlight is AM1.5G. The sphere is far smaller than the wavelength, and a value for a range is a mean over photon energy. The dip is the lowest clear local minimum from 390 to 750 nm, and its place is only rough.", "These are the figures of the magnetic order that is given, and can change much with that order. The plasma energy and colour can be far off if the moments are false.", "The lowest plasmon is taken as the first energy at which ε₁ rises through zero with an ε₂ under 2, or under 5 if that zero is sharp. The strongest peak of energy loss can lie far higher. Over 8 eV ε₁ often grazes zero, so the plasmon can be many eV wide, and another zero could have counted. Its energy hasn't been tested against measurement.", "The remaining notes are on the crystal's structure and ground state.", "The magnetic orders were compared without spin–orbit coupling, which is strong on Ru, and can change which is lowest."], "caution": "The crystal's structure or ground state is in some doubt; see the notes after the results.", "structure": {"cell": {"a": 4.315, "c": 3.236}, "sites": [["Hf", "1a", 0, 0, 0], ["Ru", "2e", 0, 0.5, 0.5], ["Zn", "1c", 0.5, 0.5, 0]], "relaxed_in": "r²SCAN", "starting_structure": "a calculated one from the Alexandria database"}, "values": {"unscreened_plasma_energy_of_free_electrons_eV": 5.3, "least_unscreened_plasma_energy_over_polarisations_eV": 5.11, "polarisation_of_plasmon_and_onset": "none, as they are those of the mean ε", "lowest_plasmon_eV": 14.48, "interband_onset_eV": null, "reflectance_percent": {"450 nm": 45, "550 nm": 35, "633 nm": 39, "650 nm": 41}, "permittivity_at_633_nm": {"ε1": 0.98, "ε2": 9.1}, "dip_in_reflectance": {"wavelength_nm": 580, "reflectance_percent": 33}, "interband_ε2": {"0.5 eV": 65, "0.75 eV": 50, "1 eV": 33, "1.25 eV": 22, "1.5 eV": 15, "2 eV": 8.5, "3 eV": 17, "5 eV": 15}, "colour_CIELAB": {"L*": 66, "a*": 4, "b*": -10, "C*": 11}, "sunlight_absorbed_by_an_opaque_piece_percent": 43, "daylight_through_a_10_nm_film_percent": 41, "width_of_hyperbolic_range_eV": 0.0, "absorption_of_a_small_sphere_in_water_um2_per_um3": {"400 to 700 nm": 13, "700 to 1350 nm": 7.1}, "mean_interband_ε2_from_800_to_2500_nm": 35}, "ground_state": {"method": "r²SCAN", "program": "dft", "energy_above_hull_meV_per_atom": 96, "magnetic_order": "ferromagnetic"}, "notes_on_the_results": {"notes": ["The free electrons' plasma energy is 5.30 eV (5.1 across c and 5.7 along c). The mean ε₁ first rises through zero at 1.91 eV, but with an ε₂ of 9.4 that is too damped to count as a plasmon. The lowest zero that is sharp, or has little loss, is the plasmon at 14.48 eV.", "Up to 8 eV, the mean ε₂ of the transitions between bands has a local peak of 23 at 3.8 eV. It is already over 1 at 0.3 eV, the lowest energy that is looked at, so no onset is given. A clear window, in which it stays under 1 just above the plasmon, is looked for only where the plasmon lies under 5 eV.", "Between 0.5 and 5 eV, a small sphere of it in water absorbs with its most prominent peak at 1.87 eV, where its cross-section for each volume is 19 μm² per μm³ and ε is −1.1 + 9.6i for the polarisation that absorbs most. By 5 eV that cross-section has risen further, to 35. The sphere's plasmon needs ε₁ near −3.5 and a small ε₂.", "From 3.87 eV to 3.94 eV, ε₁ is negative for one polarisation and positive for another. But to count as hyperbolic it has to be larger in size than ε₂ in both, and no such range is 0.05 eV wide. Within that stretch it comes nearest at 3.90 eV, where ε is 0.85 + 21i across c and −1.3 + 27i along c.", "The remaining notes are on the crystal's structure and ground state.", "DFT often gives a metal weak moments that the real one lacks, so this one's may not be real."]}, "run_times": {"this_property": ["r²SCAN single point with independent-particle optics (4 atoms, 3,388 k-points, 1,694-point k-mesh for the optics, 71 bands, k·p interpolation between the k-points, spin-polarised): 4.0 min on 4 vCPUs (Intel Xeon)."]}}